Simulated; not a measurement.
{"formula": "Ag2NiPdF6", "space_group": "P-1", "property": "magnetic ground state among collinear orders", "method": {"name": "r²SCAN+U (U = 2.4 eV on Ni)", "program": "dft", "known_error": "On oxides and halides with a U in our tests, it told rightly whether a magnet has a net moment or is an antiferromagnet in 158 of 184, missed measured ordered moments by 0.3 μB on average, and gave an order to 10 of 11 that really have none. Its competing phases and elements may have used any of our builds. Put on one zero, their energies agreed within 0.13 meV per atom in nine of ten, but about one magnetic run in fifty ended in another state."}, "notes": ["The moments are spins alone, and a site's is that within a sphere whose radius is about 0.4 of its atom's shortest bond.", "A label such as Ni1 counts that element's sites, in the structure's order.", "In our tests on five chlorides and bromides, the gap in r²SCAN with a U was up to 1.5 eV too narrow. We have tested no fluoride, whose gap may be several eV too narrow."], "caution": "Some of these results are doubtful; see the notes after them.", "structure": {"cell": {"a": 5.947, "b": 6.511, "c": 7.319, "alpha": 85.77, "beta": 83.37, "gamma": 72.38}, "sites": [["Ag", "2i", 0.0125, 0.5504, 0.2374], ["Ag", "2i", 0.4332, 0.0872, 0.246], ["Ni", "1a", 0, 0, 0], ["Ni", "1h", 0.5, 0.5, 0.5], ["Pd", "1b", 0, 0, 0.5], ["Pd", "1e", 0.5, 0.5, 0], ["F", "2i", 0.1166, 0.2407, 0.0397], ["F", "2i", 0.1255, 0.0335, 0.7324], ["F", "2i", 0.2542, 0.3677, 0.4625], ["F", "2i", 0.309, 0.7963, 0.4224], ["F", "2i", 0.3364, 0.8114, 0.042], ["F", "2i", 0.3613, 0.5436, 0.7631]], "relaxed_in": "r²SCAN+U (U = 2.4 eV on Ni)", "starting_structure": "a calculated one from the Alexandria database"}, "values": {"magnetic_order": "ferromagnetic", "kind_of_order_is_decided_in_this_method": false, "net_moment_μB_per_formula_unit": 2.0, "magnetisation_T": 0.17, "site_moments_μB": {"Ni1": 1.72, "Ni2": 1.72, "F1": 0.03, "F3": 0.03}, "list_of_orders": [{"order": "spins opposed in none of the Ni1–Ni2 pairs at 5.12 Å, none at 5.27 Å and all at 5.87 Å", "energy_meV_per_magnetic_atom": -0.2}, {"order": "parallel spins", "energy_meV_per_magnetic_atom": 0}, {"order": "spins opposed in all of the Ni1–Ni2 pairs at 5.12 Å, all at 5.27 Å and all at 5.87 Å", "energy_meV_per_magnetic_atom": 0.3}, {"order": "spins opposed in all of the Ni1–Ni2 pairs at 5.12 Å, all at 5.27 Å and none at 5.87 Å", "energy_meV_per_magnetic_atom": 0.3}]}, "ground_state": {"method": "r²SCAN+U", "program": "dft", "energy_above_hull_meV_per_atom": 30}, "notes_on_the_results": {"notes": ["By their coarse meshes of k-points, the list's energies can be several meV off.", "The magnetic order is undecided, since the lowest states are too close to rank with confidence. One of them has opposed spins and no net moment, and the values are for another.", "No state is clearly lower than this one, of those found from 14 collinear starts. The list's distances and energies, per Ni, are from rougher runs with fewer k-points, on the structure relaxed from parallel spins. With the full k-points, and relaxed only where that promised a gain, the best other state lies 0.2 meV per Ni lower. That is so slight that parallel spins are shown by convention. The list leaves out further states, from +1.0 up."]}}